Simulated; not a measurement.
{"formula": "FeCuAl2", "space_group": "P4/mmm", "property": "plasma frequency and Fermi velocity", "method": {"name": "r²SCAN", "program": "The DFT code and BoltzTraP2 26.3.1", "known_error": "In our tests on 28 metals, its plasma frequencies missed the measured ones by 13% in the median and were mostly too high, most of all in the magnets Fe and FeSn, at 1.7 and 2.6 times the measured."}, "notes": ["BoltzTraP2 interpolated the bands from 480 irreducible k-points. The sums over the Fermi surface are at 300 K, without spin–orbit coupling. The plasma frequency is Drude's, unscreened. All electrons are taken to have one mean free path λ, which isn't calculated. Correlations that make electrons heavier are left out.", "These are the figures of the magnetic order that is given, and can change much with that order.", "The remaining notes are on the crystal's structure and ground state.", "r²SCAN can give a metal moments that are too large, or that the real one lacks, and can choose the wrong order."], "values": {"plasma_frequency_eV": 4.22, "rms_fermi_velocity_1e5_m_per_s": 4.5, "resistivity_times_mean_free_path_1e-16_ohm_m2": 13.3, "lowest_plasma_frequency_eV": 4.08, "highest_plasma_frequency_eV": 4.47, "resistivity_times_mean_free_path_along_best_axis_1e-16_ohm_m2": 12.5, "resistivity_times_mean_free_path_along_worst_axis_1e-16_ohm_m2": 13.7}, "structure": {"cell": {"a": 4.081, "c": 3.012}, "sites": [["Fe", "1a", 0, 0, 0], ["Cu", "1c", 0.5, 0.5, 0], ["Al", "2e", 0, 0.5, 0.5]], "relaxed_in": "r²SCAN", "starting_structure": "a calculated one from the Alexandria database"}, "ground_state": {"method": "r²SCAN", "program": "dft", "energy_above_hull_meV_per_atom": 0, "magnetic_order": "antiferromagnetic"}, "notes_on_the_results": {"notes": ["The plasma frequency is 4.08 eV in the ab plane and 4.47 along c, with a root mean square of 4.22. On their own k-mesh, these sums have 0.42 states per eV and atom at the Fermi level.", "The resistivity times λ is 13.7 × 10⁻¹⁶ Ω m² in the ab plane and 12.5 along c, with a harmonic mean of 13.3."]}, "run_times": {"this_property": ["r²SCAN single point with band energies, 5 runs (8 atoms, 864 k-points, spin-polarised): from 13 s (bands at 75 k-points) to 29 s (bands at 320 k-points) on 16 vCPUs (Intel Xeon), summing to 94 s.", "BoltzTraP2, band interpolation and Boltzmann transport, 3 runs (8 atoms, 6 bands): from 8 s (480 irreducible k-points) to 11 s (196 irreducible k-points) on 4 vCPUs (AMD EPYC), summing to 29 s.", "Together these used 27 vCPU-minutes."]}}